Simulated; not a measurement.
{"property": "binding of a point defect to a dislocation", "host": "AlAs", "host_structure": "zinc-blende", "dislocation": "90° Shockley partial", "burgers_vector": "1/6⟨112⟩, 2.32 Å long", "line": "⟨110⟩", "glide_plane": "{111}", "core": "Al core", "form": "glide set, with the double-period reconstruction", "defect": "C in place of As", "series": ["Substitutes for As, and its vacancy, at the 90° Shockley partial (Al core; double period) in AlAs, by defect", "C in place of As at the dislocations of AlAs, by dislocation"], "definition": "The defect's energy in the perfect crystal less that at its best place found at the core, each over the same cell without it, so that a positive value means attraction. The defect is defined by the atoms added and removed, and may take any shape. The main value has the Fermi level at the middle of each method's own gap, and on each side the charge that HSE06 makes stable there, among those found. The cores' own bands keep their filling.", "cell": "A periodic cell of 576 atoms, 16.1 Å long along the line, has two straight dislocations of opposite sign, joined by a ribbon of intrinsic stacking fault. Each lies 20 Å from the nearest other, and the cell was strained to cancel its mean stress, except along the line. The two cores are chemically unlike, and can carry opposite charges, which shifts each one's electrostatic potential. One dislocation takes the defect.", "method": "Plane-wave PAW DFT in our DFT code, at 0 K, with no vibrations or spin–orbit coupling. Every run has a cutoff of 330 eV (the middle of its fade, and below the program's default for many elements), with our DFT code's larger frozen core for As, and Gaussian smearing of 0.01 eV. r²SCAN relaxed the structures, at its own lattice. The values in HSE06 and a dielectric-dependent r²SCAN hybrid (12.1% exact exchange, which is 1/ε∞ in r²SCAN) are single points on those. Each supercell's energy follows our DFT code's search for lower electronic states, magnetic ones included. The reference is a perfect supercell of 576 atoms with the same length along the line. Forces are under 0.02 eV/Å, at the k-point (¼, ¼, ¼). Charged cells have Kumagai and Oba's correction, with r²SCAN's static permittivity (a mean of 10.3), and the two cells are aligned by the potential at the atoms farthest from the cores. A charge counts only where our own test finds its carriers bound to the defect, and not spread through the cell or along a core. A carrier that only a hybrid's own relaxation would trap is missed.", "search": "At the core the learned potential PET-MAD made 64 relaxations, from unlike sites and from random leaps. At each charge of the main search another learned potential relaxed 44 starts. DFT relaxed 28 structures: the lowest of those and some sites picked for their strain or bonding, and at other charges its own lowest and some with a bond opened. The perfect crystal was searched likewise, with 3 in DFT.", "known_errors": "This kind of calculation missed its small check against measurements. In Si, r²SCAN binds neutral O 44% and neutral B 90% more strongly than measured, and neutral Au 53% more weakly, though measurements average over sites. A weaker check of sites, mostly against images of nitride alloys, passed with 9 of 10: in eight cases in GaN, AlN and diamond (four from one experiment) r²SCAN puts the solute on the observed side of the core, as its size alone would, and in GaN it picks the dislocation that gathers more Al, but not the one that gathers more Mg. Binding energies in other hosts, and the charge levels, are unchecked. In 15 repeats, a cell with 1.8 times the atoms changed r²SCAN's binding by 0.025 eV (3%) on average, and by up to 0.08 eV (20%) for a charged dopant in GaAs. In 5, a longer line changed it by 0.016 eV (1%) on average. In 29 random cases, two searches from different seeds, one twice as wide and neither with exchanges of atoms, gave main values within 0.05 eV in 25. For a vacancy and an interstitial in SiC they differed by 0.6 and 0.7 eV (19 and 66%). In 6 cases the energy at some charge differed by over 0.1 eV, so the other charges and the levels are less sure. On 67 bindings in 14 semiconductors, r²SCAN in VASP differed by 0.024 eV (2%) on average, and at most by 0.18 eV (43%), for Cu in InP. That leaves out five in which VASP ended in another spin state, and those in which it gave no value. In 58 tests of r²SCAN, PBEsol and RPBE on small cells, these settings gave forces within 0.5% of those at 600 eV with the default cores.", "doubts": ["A charged defect's binding here includes the electrostatic potential of a charged line, which depends on the distance to the other core, and in a real crystal on its screening."], "charge": {"at_the_core": 1, "in_the_perfect_crystal": -1}, "binding_energy_eV": {"r²SCAN": 0.6, "HSE06": 0.75, "dielectric-dependent r²SCAN hybrid": 0.73}, "agreement": "All find attraction. They span 0.15 eV, or 22% of their mean size.", "by_charge": {"+3": {"r²SCAN at the core": "4 Al at 1.92–2.01 Å, 0.0 μB, but not stable while the clean core is neutral, so the core itself may hold these carriers", "r²SCAN in the perfect crystal": "not calculated"}, "+2": {"r²SCAN at the core": "4 Al at 1.93–2.01 Å, 1.0 μB, but not stable while the clean core is neutral, so the core itself may hold these carriers", "r²SCAN in the perfect crystal": "not calculated"}, "+1": {"r²SCAN at the core": "4 Al at 1.93–2.02 Å, 0.0 μB", "r²SCAN in the perfect crystal": "leaves holes in a band"}, "0": {"r²SCAN at the core": "4 Al at 1.98–2.00 Å, 1.0 μB", "r²SCAN in the perfect crystal": "leaves holes in a band"}, "−1": {"r²SCAN at the core": "4 Al at 1.97–2.02 Å, 0.0 μB", "r²SCAN in the perfect crystal": "4 Al at 2.02 Å, 0.0 μB", "binding_eV": {"r²SCAN": 0.06, "HSE06": 0.05}}}, "charge_levels": {"about": "Transitions between the charges that count, in eV above the perfect crystal's valence edge, so with no shallow, hydrogen-like ones. HSE06 has only the charges that r²SCAN makes stable in or near its gap, at the core or in the crystal. The core's are given only within the window in which the clean core stays neutral, as judged by the clean array's bands and by opening a bond to trap two carriers. Here it's narrowed by a deeper trap, which separate runs found by relaxing a guest's charged form without the guest.", "r²SCAN": {"crystal's_gap": 1.81, "in_the_perfect_crystal": "none found", "window": [0.81, 1.29], "at_the_core": {"+1/0": 1.11, "0/−1": 1.25}, "binding_eV_with_the_Fermi_level_at_the_window's_ends": [0.79, 0.06]}, "HSE06": {"crystal's_gap": 2.09, "in_the_perfect_crystal": "none found", "window": [0.97, 1.68], "at_the_core": {"+1/0": 1.38, "0/−1": 1.41}, "binding_eV_with_the_Fermi_level_at_the_window's_ends": [0.9, 0.05]}}, "by_place": {"about": "r²SCAN's binding at each unlike place that it relaxed, with the charge −1 there and in the perfect crystal. It leaves out 3 where the defect didn't hold that charge or the other dislocation changed, which may be lower.", "columns": ["x from the core's middle (Å)", "y", "the clean site's volume (% over the crystal's)", "nearest atoms", "binding (eV)"], "rows": [[-3.5, 3.1, -2.7, "4 Al at 1.97–2.02 Å", 0.06], [3.2, 3.1, -3.3, "4 Al at 1.96–2.01 Å", 0.02], [-10.6, -10.2, 0.1, "4 Al at 2.02 Å", 0.01, "between the dislocations"], [-4.4, -0.4, -3.1, "4 Al at 1.97–2.02 Å", -0.11], [1.1, -3.6, 4.6, "4 Al at 2.02–2.09 Å", -0.84], [-2.5, -3.5, 8.1, "4 Al at 2.05–2.11 Å", -1.09]]}, "structures_in_r²SCAN": {"about": "Of the main states. Atoms are given in Å from the guest, with z along the line, and at the core y normal to {111}. The crystal's nearest neighbours are 2.46 Å apart. A Löwdin charge depends on its basis, and suits only a comparison of the two places.", "clean_core": {"period_ang": 8.03, "in_8.03_ang_of_line": {"rings_of_3_4_5_or_7_atoms": {"5": 4, "7": 8}, "atoms_without_their_four_usual_neighbours": {"Al bonded to 1 Al and 3 As": 4}}, "shortest_and_longest_bonds_ang": {"Al–As": [2.4, 2.6], "Al–Al": [2.57, 2.58]}, "least_and_greatest_bond_angle_deg": [92, 136]}, "at_the_core": {"ang_from_the_core's_middle": 4.7, "side": "the extra half-plane's (compressed)", "clean_site's_Voronoi_volume_percent_over_the_crystal's": -2.7, "clean_site's_neighbours": {"Al": 4}, "electron's_potential_energy_at_the_clean_site_over_the_far_atoms'_eV": 0.53, "nearest_atoms": "4 Al at 1.93–2.02 Å", "ang_off_its_site": 0.04, "host_atoms_that_moved_over_0.3_bonds": 2, "Lowdin_charge_e": -1.08, "moment_added_to_the_cell_muB": 0.0, "charge_correction_eV": 0.07, "atoms": ["C 0.00 0.00 0.00", "Al -0.10 -1.93 0.01", "Al 1.90 0.62 -0.05", "Al -0.90 0.64 1.69", "Al -0.91 0.62 -1.69", "As 2.22 3.09 0.00", "As -3.26 -0.13 -1.95", "As -3.25 -0.12 1.98", "As 3.29 0.01 1.94", "As -1.15 3.09 -1.96", "As 3.29 -0.06 -2.01", "As -1.14 3.09 1.99", "As -0.63 -3.34 -1.90", "As -0.62 -3.32 1.97", "As 0.01 -0.11 -3.92", "As 0.02 -0.08 3.93"]}, "in_the_perfect_crystal": {"nearest_atoms": "4 Al at 2.02 Å", "ang_off_its_site": 0.0, "host_atoms_that_moved_over_0.3_bonds": 0, "Lowdin_charge_e": -1.05, "moment_added_to_the_cell_muB": 0.0, "charge_correction_eV": 0.06, "atoms": ["C 0.00 0.00 0.00", "Al 0.00 -2.02 0.00", "Al 1.90 0.67 0.00", "Al -0.95 0.67 1.65", "Al -0.95 0.67 -1.65", "As 1.12 -3.19 1.94", "As -3.37 0.01 1.96", "As 1.12 -3.19 -1.94", "As -2.24 -3.19 0.00", "As -1.13 3.17 1.96", "As -3.37 0.01 -1.97", "As -1.13 3.17 -1.97", "As 3.39 0.01 1.94", "As 2.27 3.17 0.00", "As 3.38 0.01 -1.94", "As -0.02 0.01 3.91", "As -0.02 0.01 -3.92"]}}, "run_times": ["r²SCAN relaxation of the host alone in the dipole's cell, with a search for lower electronic states, in our DFT code (576 atoms): 30 s on one H100.", "a search of a defect's sites and shapes, with the learned potential PET-MAD, 2 runs (576 atoms): 243 to 345 s each on 16 vCPUs (AMD EPYC).", "r²SCAN relaxation of the defect in the dipole's cell, with a search for lower electronic states, in our DFT code, 28 runs (576 atoms): 31 to 74 s each on one H100.", "relaxations with a learned potential, and not DFT, 8 runs (576 atoms): 3 to 10 s each on one shared H100.", "r²SCAN relaxation of the host after the guest has left, in the dipole's cell, with a search for lower electronic states, in our DFT code, 3 runs (576 atoms): 43 to 49 s each on one H100.", "HSE06 single point of the defect in the dipole's cell, with a search for lower electronic states, in our DFT code, 5 runs (576 atoms): 50 to 52 s each on one H100.", "HSE06 single point of the host alone in the dipole's cell, with a search for lower electronic states, in our DFT code (576 atoms): 49 s on one H100.", "r²SCAN relaxation of carriers that the clean core traps, in the dipole's cell, with a search for lower electronic states, in our DFT code, 2 runs (576 atoms): 29 to 52 s each on one H100.", "HSE06 single point of carriers that the clean core traps, in the dipole's cell, with a search for lower electronic states, in our DFT code (576 atoms): 49 s on one H100.", "dielectric-dependent r²SCAN hybrid single point of the defect in the dipole's cell, with a search for lower electronic states, in our DFT code (576 atoms): 70 s on one H100.", "dielectric-dependent r²SCAN hybrid single point of the host alone in the dipole's cell, with a search for lower electronic states, in our DFT code (576 atoms): 77 s on one H100.", "r²SCAN relaxation of the host alone in the perfect supercell, with a search for lower electronic states, in our DFT code (576 atoms): 24 s on one H100.", "r²SCAN relaxation of the defect in the perfect supercell, with a search for lower electronic states, in our DFT code, 3 runs (576 atoms): 28 to 49 s each on one H100.", "HSE06 single point of the defect in the perfect supercell, with a search for lower electronic states, in our DFT code (576 atoms): 48 s on one H100.", "HSE06 single point of the host alone in the perfect supercell, with a search for lower electronic states, in our DFT code (576 atoms): 50 s on one H100.", "dielectric-dependent r²SCAN hybrid single point of the defect in the perfect supercell, with a search for lower electronic states, in our DFT code (576 atoms): 70 s on one H100.", "dielectric-dependent r²SCAN hybrid single point of the host alone in the perfect supercell, with a search for lower electronic states, in our DFT code (576 atoms): 72 s on one H100."]}